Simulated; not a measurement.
{"formula": "Ag3HfF7", "space_group": "Cm", "property": "surface energy and band edges", "of": {"face": "(0 0 1)", "terminations": ["half a plane of Ag, with 2 F at 1.46 Å beneath it as cut", "half a plane of Ag, with F at 1.22 Å beneath it as cut"]}, "method": {"name": "r²SCAN on a slab", "program": "dft"}, "notes": ["The cut leaves half of one plane on each side, and a face that ends in a whole plane can have very different values.", "The cut breaks 20.5 Ag–F (2.40 to 2.50 Å) bonds per nm², for the two new faces together.", "The slab's two sides differ, so its energy and stress are their means, and any pair of numbers is in the order of the terminations.", "The slab is bare and stoichiometric. A learned potential (PET-OMat) chose its cut.", "The values leave out spin–orbit coupling.", "The remaining notes are on the crystal's structure and ground state.", "r²SCAN puts Cu's and Ag's filled d levels too high, so such a compound's gap is typically 1 to 2 eV too narrow, and can close."], "caution": "Some of these results are doubtful; see the notes after them.", "structure": {"cell": {"a": 7.723, "b": 7.587, "c": 6.26, "beta": 119.99}, "sites": [["Ag", "2a", 0, 0, 0], ["Ag", "4b", 0.0086, 0.2142, 0.6043], ["Hf", "2a", 0.5547, 0, 0.1056], ["F", "2a", 0.3402, 0, 0.2049], ["F", "2a", 0.6288, 0, 0.8291], ["F", "2a", 0.8664, 0, 0.2779], ["F", "4b", 0.1432, 0.2883, 0.3343], ["F", "4b", 0.364, 0.1878, 0.8619]], "relaxed_in": "r²SCAN", "starting_structure": "a calculated one from the Alexandria database", "slab": {"atoms": 33, "thickness_A": 16.3, "surface_cell": {"a": 5.41, "b": 5.41, "gamma": 89.0}}}, "values": {"mean_surface_energy_J_per_m2": null, "ionisation_energy_eV": null, "electron_affinity_eV": null}, "ground_state": {"method": "r²SCAN", "program": "dft", "energy_above_hull_meV_per_atom": 14, "magnetic_order": "none"}, "notes_on_the_results": {"notes": ["As cut, the slab has an electric field inside, from a polar cut or from charge that passes between its sides, and it wasn't relaxed. Another termination of this face needn't have one. Such a field tilts a slab's levels, and makes its energy depend on its thickness. So its figures are unreliable, and none is given as a value."], "on_the_method": {"known_error": "None applies, since it gives no value."}}, "run_times": {"this_property": ["The learned potential PET-OMat, first guess at the structure, which DFT may not use (11 atoms): 9 s on 4 vCPUs (AMD EPYC).", "The learned potential PET-OMat, screening and relaxations of candidate slabs, 6 runs (at most 128 atoms): from 56 s (1 face) to 8.3 min (14 faces) on 16 vCPUs, summing to 19 min.", "r²SCAN single point, 25 runs: from 17 s (22 atoms, 60 k-points) to 26 min (110 atoms, 54 k-points, cell with vacuum) on 16 vCPUs, summing to 2.1 h.", "r²SCAN single point, 8 runs: from 14 s (11 atoms, 80 k-points) to 58 s (33 atoms, 12 k-points, cell with vacuum) on 4 vCPUs (Intel Xeon), summing to 3.4 min.", "r²SCAN relaxation in a fixed cell, 2 runs (9 k-points, cell with vacuum, 7 steps): 33 s (33 atoms) and 47 s (55 atoms) on 16 vCPUs (Intel Xeon).", "r²SCAN single point with band energies (55 atoms, 12 k-points, bands at 20 k-points, cell with vacuum): 2.2 min on 16 vCPUs (Intel Xeon).", "r²SCAN single point with band energies, 2 runs (11 atoms, bands at 1 k-point): 10 s (45 k-points) and 11 s (60 k-points) on 4 vCPUs (Intel Xeon).", "HSE06 single point with band energies (11 atoms, 60 k-points, bands at 3 k-points): 27 s on 16 vCPUs (Intel Xeon).", "HSE06 single point (33 atoms, 4 k-points, cell with vacuum): 26 s on 16 vCPUs (Intel Xeon).", "Together these used 39 vCPU-hours.", "These runs were for 11 cuts of its faces together."]}}